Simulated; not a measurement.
{"formula": "C8H8Cl2O4S", "space_group": "P-1", "property": "spin–orbit splittings at the band edges", "method": {"name": "r²SCAN with spin–orbit coupling", "program": "dft", "known_error": "In our tests on 11 semiconductors with no atom heavier than tellurium, r²SCAN's split-off energies were typically 5% under the measured ones (in Carrier and Wei, arXiv:cond-mat/0403409), while its gaps are usually too narrow, and its spin splittings have had only one test against measurement (Sakano et al., arXiv:1205.3005)."}, "notes": ["The bands, and so the gap, were made self-consistent with spin–orbit coupling, with no atom moved.", "The crystal has an inversion, which with time reversal keeps every level twofold, so no band's spins are split.", "Coordinates of k are in the reciprocal axes of the conventional cell.", "The remaining notes are on the crystal's structure and ground state.", "In a crystal of molecules, the gap in r²SCAN+rVV10 was typically 35 to 45% narrower than by G₀W₀ in our tests."], "structure": {"cell": {"a": 7.386, "b": 7.548, "c": 9.466, "alpha": 84.02, "beta": 85.15, "gamma": 73.16}, "sites": [["C", "2i", 0.0345, 0.3018, 0.1442], ["C", "2i", 0.0411, 0.1411, 0.2548], ["C", "2i", 0.1053, 0.7931, 0.2268], ["C", "2i", 0.1541, 0.8972, 0.7271], ["C", "2i", 0.1882, 0.9616, 0.2184], ["C", "2i", 0.2778, 0.6716, 0.3077], ["C", "2i", 0.3165, 0.8554, 0.3369], ["C", "2i", 0.4123, 0.8976, 0.8558], ["H", "2i", 0.0679, 0.1838, 0.3565], ["H", "2i", 0.0825, 0.745, 0.1275], ["H", "2i", 0.0991, 0.4441, 0.8997], ["H", "2i", 0.2512, 0.8138, 0.6494], ["H", "2i", 0.2678, 0.9785, 0.1179], ["H", "2i", 0.3941, 0.0472, 0.8517], ["H", "2i", 0.4812, 0.8271, 0.9515], ["H", "2i", 0.4992, 0.842, 0.7621], ["O", "2i", 0.0833, 0.5425, 0.8175], ["O", "2i", 0.1288, 0.286, 0.0305], ["O", "2i", 0.2318, 0.8637, 0.8609], ["O", "2i", 0.3958, 0.8979, 0.4265], ["S", "2i", 0.1056, 0.1412, 0.6559], ["Cl", "2i", 0.2485, 0.5122, 0.4502], ["Cl", "2i", 0.4629, 0.5621, 0.1828]], "relaxed_in": "r²SCAN+rVV10", "starting_structure": "a measured one from the Crystallography Open Database"}, "values": {"r²SCAN_gap_without_the_coupling_eV": 3.27, "r²SCAN_gap_with_the_coupling_eV": 3.27, "valence_top_at": "near k = (0.25, −0.17, 0.5)", "conduction_bottom_at": "near k = (−0.06, 0.27, 0.13)", "valence_spin_splitting_meV": 0, "valence_spin_splitting_coefficient_α_eV_Å": 0, "conduction_spin_splitting_meV": 0, "conduction_spin_splitting_coefficient_α_eV_Å": 0}, "ground_state": {"method": "r²SCAN+rVV10", "program": "dft", "energy_above_hull_meV_per_atom": 295, "magnetic_order": "none"}, "notes_on_the_results": {"notes": ["Without the coupling, neither edge is a threefold level that lies clear of the other bands, so no split-off energy is given.", "The remaining notes are on the crystal's structure and ground state.", "Its volume ends 9% smaller than in the measured structure from which it began. The calculation leaves out thermal and zero-point expansion."]}, "run_times": {"this_property": ["r²SCAN single point, 2 runs (46 atoms): 10 s (3×3×3 k-mesh) and 27 s (80 k-points) on 16 vCPUs (Intel Xeon).", "r²SCAN single point with band energies, 3 runs (46 atoms, 3×3×3 k-mesh): from 10 s (bands at 15 k-points) to 33 s (bands at 107 k-points) on 16 vCPUs (Intel Xeon), summing to 68 s.", "r²SCAN+SOC single point with band energies (46 atoms, 3×3×3 k-mesh, with a search for the band edges over many further k-points): 21 s on 16 vCPUs (AMD EPYC).", "Together these used 34 vCPU-minutes."]}}